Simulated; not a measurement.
{"formula": "HfTi3N4", "space_group": "Pm-3m", "property": "dilute substitutional solute", "of": {"solute": "Mg"}, "method": {"name": "r²SCAN supercell, relaxed in a fixed cell and corrected for its strain", "program": "dft", "known_error": "In pure non-magnetic metals, plain r²SCAN missed 22 measured heats of solution by 0.13 eV on average and up to 0.5, 32 changes of volume by 0.6 Å³ and up to 3.8, with transition metals' the worst, and 18 bindings with a vacancy by 0.07 eV and up to 0.2, and all three heats at saturation were 0.3 to 0.7 eV too high; no compound was checked."}, "notes": ["One atom of Mg took the place of one of Ti or Hf or N in a supercell of 72 atoms that repeats every 9.7 Å, and the atoms were relaxed in the fixed cell. Each of four unlike sites was calculated.", "No site between the atoms was calculated. Each relaxation kept its starting symmetry, so a lower form with less would have been missed. Zero-point motion and the entropy of vibrations are left out.", "An element's sites are numbered in the order in which the structure lists them.", "The values leave out spin–orbit coupling."], "caution": "The crystal's structure or ground state is in some doubt; see the notes after the results.", "values": {"replaces": "Ti", "heat_of_solution_from_its_element_eV": -1.14, "chemical_potential_of_the_replaced_atom_for_that_heat_from_its_element_eV": -2.13, "heat_of_solution_at_saturation_eV": 0.21, "change_of_volume_Å3_per_solute_atom": 0.6}, "structure": {"cell": {"a": 4.325}, "sites": [["Hf", "1a", 0, 0, 0], ["Ti", "3c", 0, 0.5, 0.5], ["N", "1b", 0.5, 0.5, 0.5], ["N", "3d", 0.5, 0, 0]], "relaxed_in": "r²SCAN", "starting_structure": "an ordered model of a disordered alloy, made by putting other elements into a structure from the Materials Project or the Crystallography Open Database and relaxing it with the learned potential PET-OMat"}, "ground_state": {"method": "r²SCAN", "program": "dft", "energy_above_hull_meV_per_atom": 37, "magnetic_order": "none"}, "notes_on_the_results": {"notes": ["Its heat of solution on Ti is −1.14 eV, counted from hcp Mg (space group P6_3/mmc), so dissolving it gives off heat. That is for the growth of the host that favours the solute most, with a chemical potential, counted from the element at 0 K, of −2.13 eV for Ti, in equilibrium with solid TiN from the Materials Project and solid Hf₁₁N₁₂ from OQMD. It would be −0.95 eV on Hf, 5.96 eV on N1 and 8.40 eV on N2, in the growth that favours each. So those differences aren't site preferences. In a growth in which the host is poorest in Ti, the Mg prefers the site of Ti to that of Hf by 0.18 eV. In a growth in which the host is poorest in Hf, the Mg prefers the site of Ti to that of Hf by 0.18 eV. In a growth in which the host is poorest in N, the Mg prefers the site of Ti to that of Hf by 0.18 eV. At saturation the heat on Ti is 0.21 eV, with chemical potentials, counted from the elements at 0 K, of −1.35 eV for Mg and −2.13 eV for Ti, in equilibrium with solid TiN from the Materials Project and solid MgHf₃N₄ from Alexandria. That heat depends on how stable solid MgHf₃N₄ really is, for which only a predicted structure was used. The higher that is, the less dissolves. The host lies 37 meV per atom above its competing phases, which set the chemical potentials. Its own atoms' are on average that much higher, and one element's may be several times that, which would shift the heats.", "Relaxing moves the nearest atoms: 6 N by 0.02 Å outwards on average. By the cell's stress and the host's bulk modulus, each atom of Mg would swell the crystal by 0.6 Å³, or 6% of a mean atom's volume. No moment was put on the solute.", "The remaining notes are on the crystal's structure and ground state.", "Another structure of this formula, one from Alexandria in space group Cmmm, lies 6 meV per atom below the crystal."]}, "run_times": {"this_property": ["Choice of a supercell: 2 s on 16 vCPUs (AMD EPYC).", "r²SCAN single point, 11 runs: from 27 s (8 atoms, 1,944 k-points) to 4.2 min (72 atoms, 6×6×6 k-mesh) on 16 vCPUs (AMD EPYC), summing to 17 min.", "r²SCAN relaxation in a fixed cell, 8 runs (72 atoms, 3×3×3 k-mesh): from 20 s (4 steps) to 1.9 min (7 steps) on 16 vCPUs (AMD EPYC), summing to 6.3 min.", "Together these used 6.1 vCPU-hours.", "Its runs, timed or not, include those on the perfect crystal, but not any shared ones behind its elements' energies and its competing phases."]}}